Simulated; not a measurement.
{"material": "FeSn₂", "family": "compounds of solder joints and wire bonds", "design": {"compound": "FeSn2", "pad": "Fe", "solder": "Sn"}, "formula": "FeSn2", "started_from": "a measured structure of the plain compound (Armbrüster et al., Zeitschrift für Kristallographie - New Crystal Structures 222, 83, 2007; Crystallography Open Database 8102963)", "space_group_of_that_start": "I4/mcm", "method": "r²SCAN, at 0 K, with the cell and atoms relaxed and without spin–orbit coupling", "check_against_measurements": {"summary": "For plain compounds the change of volume passed its check against diffraction, where differences between two missed by 1.6 percentage points (root mean square, 106 crystals), or 2.1 for those of Fe and Co (19). Differences in the heat missed calorimetry's by 11 kJ for each mole of atoms on 44 crystals, and by 9 on 8 of Fe and Co. Young's modulus was compared with measurements on 15, one of them calculated in another structure, while Fe₃Al, tried later, gave no value. The energy above rivals is unchecked.", "properties": {"change of volume": {"bar": "met", "least_change_taken_as_resolved": "2.2 percentage points"}, "heat of reaction": {"bar": "missed, with an error in a change of 11 kJ for each mole of atoms, against a bar of 8 and 27 for predicting no change", "least_change_taken_as_resolved": "11.1 kJ/mol of atoms"}, "Young's modulus": {"bar": "missed, with an error in a ratio of a factor of 1.33, against a bar of 1.22 and 1.58 for predicting no change", "least_change_taken_as_resolved": "34%"}}}, "warnings": "The compound is in the lowest of the ordered structures that were tried, which isn't always the one that is known, and it may form only when hot or under pressure. Most measured compounds of Cu, Ni, Fe and Co give out more heat than is calculated, so a positive heat needn't mean that one doesn't form. The rivals are the elements and a list of binary compounds, calculated in the same way, with no solid solutions or ternary compounds. Phonons aren't tested.", "volume_change_on_forming_from_the_solid_elements_percent": -13.2, "heat_of_formation_kJ_per_mole_of_atoms": 5.96, "energy_above_its_rivals_kJ_per_mole_of_atoms": 5.96, "rivals_lowest_mixture_by_shares_of_the_atoms": {"Fe": 0.333, "Sn": 0.667}, "largest_move_of_an_atom_on_relaxing_angstrom": 0.0, "largest_strain_of_the_cells_shape_percent": 1.1, "passes_the_test_of_stability": true, "test_of_stability": "On relaxing, no atom moves by over 0.6 Å and the cell's shape strains by at most 12%. The crystal also lies at most 5 kJ for each mole of atoms above its rivals, or, if the compound without additives already lies above its own rivals, at most 5 kJ more than that.", "volume_cubic_angstrom_per_atom": 19.355, "density_g_per_cm3": 8.387, "structure_before_relaxing": {"cell_angstrom": [[-3.2665, 3.2665, 2.66], [3.2665, -3.2665, 2.66], [3.2665, 3.2665, -2.66]], "symbols": ["Fe", "Fe", "Sn", "Sn", "Sn", "Sn"], "fractional_positions": [[0.25, 0.25, 0.0], [0.75, 0.75, 0.0], [0.6611, 0.1611, 0.8222], [0.3389, 0.8389, 0.1778], [0.1611, 0.3389, 0.5], [0.8389, 0.6611, 0.5]]}, "structure_after_relaxing": {"cell_angstrom": [[-3.3103, 3.3103, 2.6494], [3.3103, -3.3103, 2.6494], [3.3103, 3.3103, -2.6494]], "symbols": ["Fe", "Fe", "Sn", "Sn", "Sn", "Sn"], "fractional_positions": [[0.25, 0.25, 0.0], [0.75, 0.75, 0.0], [0.66153, 0.16153, 0.82307], [0.33847, 0.83847, 0.17693], [0.16153, 0.33847, 0.5], [0.83847, 0.66153, 0.5]]}, "hill_moduli_GPa": {"young": 125.0, "bulk": 75.5, "shear": 51.1}, "elastic_constants_in_the_relaxed_structures_axes_GPa": [[157.4, 15.7, 43.2, -0.0, 0.0, 0.0], [15.7, 157.4, 43.2, -0.0, 0.0, -0.0], [43.2, 43.2, 164.0, -0.0, 0.0, 0.0], [-0.0, -0.0, -0.0, 39.3, 0.0, 0.0], [0.0, 0.0, 0.0, 0.0, 39.3, 0.0], [0.0, -0.0, 0.0, 0.0, 0.0, 58.2]], "elasticity": "Voigt order xx, yy, zz, yz, xz, xy, with engineering shears, from stresses under strains of about 1% with the atoms relaxed. The moduli are Hill's means for random grains.", "moments_from_a_parallel_start_bohr_magnetons": [2.47, 2.47, -0.08, -0.08, -0.08, -0.08], "run_times": ["r²SCAN relaxation of the cell, 3 runs (6 atoms): 206 to 329 s each on 16 vCPUs (AMD EPYC).", "r²SCAN relaxation of the cell (6 atoms): 520 s on 4 vCPUs (AMD EPYC).", "r²SCAN relaxation in a strained cell, 3 runs (6 atoms): 295 to 615 s each on 60 vCPUs (AMD EPYC).", "r²SCAN relaxation in a strained cell, 3 runs (6 atoms): 285 to 517 s each on 16 vCPUs (AMD EPYC)."]}